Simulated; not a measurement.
{"material": "amorphous SiO₂/largely crystalline HfO₂ with an oxide layer of 75% Ti and 25% Pm", "family": "dipole layers between amorphous silica and largely crystalline hafnia", "design": {"dopant": "Ti", "codopant": "Pm", "share": 25}, "added_cations_1e14_per_cm2": {"Pm": 1.81, "Ti": 5.44}, "method": "Learned potentials made this structure. NEP89 quenched the two films, and PET-MAD relaxed them, and then, with every mass set to 25 u, melted the middle of the stack at 5000 K, held it at 3200 K for 4.5 ps, cooled it to 1400 K in 9 ps and then to 100 K, and relaxed it. r²SCAN in our DFT code at 500 eV (PAW, Γ point, dipole correction) then relaxed it for up to 12 steps, towards 0.12 eV/Å. Atoms tagged 0 stayed where the potentials put them, and those tagged 2 moved as one body. The undoped stacks' and crystalline oxides' values were calculated beforehand in our DFT code, with the same PAW files. A threshold shift is the vacuum step of a blank, which is the same stack with a layer of HfO₂, less this stack's. The learned potential is poor for open 4f shells, so it melted La in place of Pm, and only the DFT relaxation tells the two apart. There Pm is trivalent, with its 4f electrons held in the core, so their levels are left out of the gap.", "check_against_measurements": "This method missed its check: for six elements, differences between mean shifts were 0.32 V off, where 0.25 was allowed and predicting no change gives 0.44. That supports a large change's direction, and not its size. The other quantities are unchecked. No measured shift was compared for Pm. Measured with Ti alone, in other stacks: about +0.25 V for 1 nm of its oxide (Maeng et al., Applied Physics Letters 96, 082905, 2010).", "limits": "There is no silicon channel, gate metal or fixed charge, and the layer was put at the interface by hand. The potentials have no explicit long-range electrostatics. PET-MAD's energies favour large dipoles more than r²SCAN's do, so it probably exaggerates differences between layers. The slab's free faces can set its gap. The melt's height is fixed by an assumed volume for each oxide, which the added thickness mostly repeats.", "note": "This is one small glass. Its step scatters from glass to glass by 0.6 to 1.2 V, depending on the layer, so only the mean of many is a prediction. A state's shares are as our DFT code divides it among the atoms, and another division would give other shares.", "caution": "Some of these results are doubtful; see the notes after them.", "zero_of_the_shifts": "The blank only adds HfO₂ to HfO₂, which should shift nothing, yet its vacuum step lies 0.26 ± 0.05 V from that of the stack with no layer, for an unknown cause. So the zero of these shifts is unsure by about that much, and those from the blank were mostly more negative than the measured ones. This layer's mean shift is negative from the blank and positive from the stack with no layer, so the calculation doesn't show which way it moves a threshold.", "threshold_shift_of_all_cells_V": {"mean": -0.133, "standard_error": 0.073, "cells": 127, "mean_from_the_stack_with_no_layer": 0.135}, "r2SCAN": {"vacuum_step_hafnia_less_silica_eV": -2.012, "slab_gap_eV": 3.308, "highest_filled_state_shares": {"O": 0.94, "Si": 0.0, "Hf": 0.05, "Pm": 0.0, "Ti": 0.01}, "lowest_empty_state_shares": {"O": 0.23, "Si": 0.01, "Hf": 0.02, "Pm": 0.0, "Ti": 0.75}, "threshold_shift_V": 0.386, "largest_force_left_eV_per_angstrom": 0.407, "dopants": {"Pm": {"effective_coordination_number": 5.61, "oxygen_bond_angstrom": 2.348, "share_of_its_oxygens_on_Si": 0.46, "share_of_its_oxygens_on_Hf": 0.69}, "Ti": {"effective_coordination_number": 4.66, "oxygen_bond_angstrom": 1.898, "share_of_its_oxygens_on_Si": 0.43, "share_of_its_oxygens_on_Hf": 0.52}}, "Si_O_Si_bridges": 38, "oxygens_on_one_Si": 20, "O_O_bonds": 0}, "structure_from_the_learned_potentials": {"cell_angstrom": [10.5, 10.5, 29.0], "elements": "O Si O O O O O O O O O O O Si Si Si O O Si Si O O O O Si Si O Si Si O Si O Si O O O O Si O Si Si O O O Si O O O O O Si O O O O O O O Si O Si O Si O O Si Si Si Si O O O O Hf O O O Hf O O O Hf O O Hf O O Hf Hf O O Hf O O O O Hf O O O O Hf Hf O Hf O Hf Hf O Hf O O O Hf O O Hf O O Hf O O O Hf Hf O Hf O O O O Hf Hf O O Hf O O O O O Hf O O Pm O O O O O O O O Ti Ti Ti O Ti O O O O O O Pm Ti Ti", "tags": "10011000111011110011001000001110011011000111110101101001111000011100110012112122211122112221111112212122222121121222112122112111221221122111222111111111111111111111111", "positions_angstrom": [[7.756, 5.159, 12.664], [8.002, 7.991, 6.042], [7.133, 3.147, 7.413], [7.767, 6.572, 9.523], [3.313, 7.919, 9.934], [8.863, 3.274, 5.505], [6.727, 7.056, 5.655], [1.797, 2.548, 8.492], [10.021, 5.932, 11.599], [7.855, 2.438, 12.281], [5.642, 7.852, 8.615], [3.029, 1.208, 6.578], [5.317, 6.214, 15.243], [3.914, 8.839, 18.93], [6.661, 9.099, 11.832], [1.552, 2.386, 13.231], [7.755, 9.486, 5.38], [6.931, 1.698, 5.156], [3.867, 6.179, 14.522], [2.597, 8.795, 13.736], [6.109, 5.636, 7.788], [7.339, 0.576, 7.516], [0.22, 3.874, 10.07], [2.779, 5.827, 8.393], [5.842, 5.8, 6.201], [6.678, 1.872, 8.283], [9.803, 2.257, 7.96], [6.895, 0.259, 5.957], [4.597, 8.776, 9.37], [0.637, 0.068, 16.465], [0.735, 4.822, 11.286], [10.271, 7.116, 8.173], [10.006, 3.238, 6.642], [9.289, 7.109, 13.748], [7.668, 10.412, 11.542], [5.298, 10.439, 5.96], [3.78, 4.774, 13.708], [7.003, 1.435, 11.361], [10.113, 4.796, 7.088], [2.876, 5.554, 6.794], [8.895, 7.682, 8.831], [7.083, 1.931, 9.832], [2.694, 6.139, 15.618], [3.514, 7.463, 13.593], [8.647, 6.478, 12.385], [0.151, 7.716, 15.896], [8.03, 8.326, 7.626], [4.911, 5.875, 10.109], [1.516, 6.285, 6.209], [4.439, 1.072, 14.898], [10.171, 8.258, 14.429], [4.183, 9.732, 8.125], [5.479, 1.352, 11.89], [0.881, 2.665, 5.993], [4.234, 6.1, 6.07], [0.995, 8.478, 13.454], [1.05, 3.83, 12.581], [5.507, 9.241, 10.663], [3.277, 6.266, 9.874], [3.01, 3.944, 6.6], [10.464, 6.344, 6.749], [6.355, 4.455, 5.385], [4.367, 0.51, 7.163], [2.146, 5.632, 10.892], [0.203, 1.196, 10.171], [6.172, 6.434, 9.143], [2.219, 2.569, 6.912], [7.271, 3.165, 5.8], [0.35, 2.459, 9.233], [9.365, 8.672, 9.984], [9.401, 7.14, 5.743], [5.075, 1.674, 8.066], [0.532, 10.04, 19.444], [9.109, 10.212, 23.416], [0.557, 1.18, 13.04], [0.41, 7.254, 20.322], [5.608, 8.749, 22.023], [9.256, 6.028, 19.684], [2.108, 0.972, 21.836], [2.109, 3.497, 22.025], [7.359, 1.006, 23.792], [7.38, 8.475, 18.274], [0.152, 4.412, 15.501], [7.057, 3.418, 16.862], [7.358, 7.63, 22.313], [3.857, 6.257, 23.784], [9.292, 7.655, 18.438], [3.855, 3.492, 18.329], [2.109, 10.214, 23.418], [3.86, 9.065, 23.844], [9.107, 0.966, 21.833], [5.638, 1.043, 19.763], [7.219, 2.158, 20.208], [7.937, 4.978, 15.255], [8.819, 2.529, 14.837], [7.238, 7.479, 20.074], [9.175, 0.654, 15.827], [3.859, 1.006, 23.788], [2.109, 8.747, 22.025], [5.264, 4.894, 17.9], [5.609, 6.223, 21.831], [2.05, 6.048, 19.751], [3.858, 2.382, 22.317], [9.108, 3.492, 22.028], [5.609, 4.966, 23.413], [7.356, 3.816, 23.843], [3.857, 7.633, 22.315], [2.476, 0.773, 16.095], [7.358, 9.064, 23.84], [1.026, 5.897, 16.481], [3.804, 2.213, 20.099], [0.36, 3.813, 23.843], [4.112, 3.27, 16.201], [5.61, 10.215, 23.416], [9.11, 8.744, 22.025], [0.356, 6.254, 23.793], [0.53, 3.35, 18.501], [3.588, 7.578, 19.957], [9.112, 6.216, 21.832], [2.191, 0.676, 19.696], [2.103, 6.221, 21.834], [3.859, 3.816, 23.842], [0.409, 4.741, 19.985], [0.393, 8.863, 17.823], [0.358, 7.627, 22.318], [2.201, 1.901, 17.98], [5.865, 5.868, 19.641], [4.05, 10.127, 19.965], [0.359, 9.063, 23.844], [7.358, 6.257, 23.784], [5.135, 1.766, 17.92], [2.108, 4.965, 23.416], [7.357, 2.379, 22.318], [0.567, 2.102, 20.086], [2.07, 4.571, 17.948], [0.359, 2.378, 22.317], [5.608, 3.499, 22.022], [8.903, 9.823, 17.438], [5.83, 9.527, 13.177], [3.865, 4.93, 19.871], [5.611, 0.973, 21.836], [9.109, 4.964, 23.416], [0.356, 1.004, 23.788], [9.756, 4.921, 17.799], [10.242, 10.083, 11.517], [5.249, 8.437, 18.147], [7.587, 7.75, 11.976], [9.646, 2.265, 17.393], [7.16, 0.765, 16.08], [7.058, 6.594, 17.492], [7.51, 4.932, 19.826], [3.09, 9.865, 12.611], [2.671, 9.578, 18.066], [7.649, 3.61, 13.668], [6.41, 5.343, 16.415], [4.548, 0.373, 13.113], [2.734, 9.521, 15.168], [6.003, 2.106, 16.232], [5.989, 3.127, 14.344], [1.501, 7.116, 18.059], [9.356, 9.657, 14.481], [3.174, 2.212, 12.839], [1.966, 2.35, 14.905], [6.975, 10.141, 19.332], [8.985, 0.848, 19.461], [4.005, 3.105, 14.358], [9.081, 3.869, 16.202]]}, "structure_after_r2SCAN": {"cell_angstrom": [10.5, 10.5, 29.0], "elements": "O Si O O O O O O O O O O O Si Si Si O O Si Si O O O O Si Si O Si Si O Si O Si O O O O Si O Si Si O O O Si O O O O O Si O O O O O O O Si O Si O Si O O Si Si Si Si O O O O Hf O O O Hf O O O Hf O O Hf O O Hf Hf O O Hf O O O O Hf O O O O Hf Hf O Hf O Hf Hf O Hf O O O Hf O O Hf O O Hf O O O Hf Hf O Hf O O O O Hf Hf O O Hf O O O O O Hf O O Pm O O O O O O O O Ti Ti Ti O Ti O O O O O O Pm Ti Ti", "tags": "10011000111011110011001000001110011011000111110101101001111000011100110012112122211122112221111112212122222121121222112122112111221221122111222111111111111111111111111", "positions_angstrom": [[7.677, 5.512, 12.242], [8.002, 7.991, 6.042], [7.133, 3.147, 7.413], [7.789, 6.557, 9.577], [3.34, 7.919, 9.917], [8.863, 3.274, 5.505], [6.727, 7.056, 5.655], [1.797, 2.548, 8.492], [9.97, 6.134, 11.271], [7.866, 2.681, 12.132], [5.71, 7.889, 8.76], [3.029, 1.208, 6.578], [5.285, 6.685, 14.68], [3.996, 9.671, 18.39], [6.439, 9.376, 11.783], [1.355, 2.686, 13.189], [7.755, 9.486, 5.38], [6.931, 1.698, 5.156], [3.874, 6.585, 13.89], [2.554, 9.179, 13.101], [6.109, 5.636, 7.788], [7.339, 0.576, 7.516], [0.194, 4.01, 9.916], [2.779, 5.827, 8.393], [5.842, 5.8, 6.201], [6.678, 1.872, 8.283], [9.803, 2.257, 7.96], [6.895, 0.259, 5.957], [4.58, 8.83, 9.377], [0.716, 0.456, 15.958], [0.644, 5.0, 11.115], [10.271, 7.116, 8.173], [10.006, 3.238, 6.642], [9.264, 7.518, 13.199], [7.526, 10.646, 11.555], [5.298, 10.439, 5.96], [3.8, 5.154, 13.133], [6.907, 1.68, 11.345], [10.113, 4.796, 7.088], [2.876, 5.554, 6.794], [8.895, 7.682, 8.831], [7.083, 2.042, 9.8], [2.667, 6.644, 14.954], [3.464, 7.843, 12.943], [8.553, 6.838, 11.87], [0.051, 8.156, 15.45], [8.03, 8.326, 7.626], [4.902, 5.843, 10.101], [1.516, 6.285, 6.209], [4.438, 1.637, 14.673], [10.075, 8.63, 13.995], [4.183, 9.732, 8.125], [5.38, 1.716, 11.851], [0.881, 2.665, 5.993], [4.234, 6.1, 6.07], [0.923, 8.911, 13.027], [0.813, 4.062, 12.476], [5.377, 9.583, 10.568], [3.286, 6.278, 9.858], [3.01, 3.944, 6.6], [10.464, 6.344, 6.749], [6.355, 4.455, 5.385], [4.367, 0.51, 7.163], [2.116, 5.708, 10.845], [0.189, 1.388, 10.292], [6.165, 6.417, 9.168], [2.219, 2.569, 6.912], [7.271, 3.165, 5.8], [0.346, 2.543, 9.218], [9.303, 8.64, 10.063], [9.401, 7.14, 5.743], [5.075, 1.674, 8.066], [0.555, 10.818, 18.924], [9.129, 11.08, 22.823], [0.25, 1.52, 13.308], [0.434, 8.171, 19.623], [5.629, 9.617, 21.43], [9.245, 6.683, 19.171], [2.129, 1.84, 21.243], [2.13, 4.365, 21.431], [7.38, 1.874, 23.199], [7.365, 9.238, 17.704], [0.29, 4.766, 15.523], [7.077, 3.956, 16.381], [7.378, 8.498, 21.72], [3.877, 7.125, 23.191], [9.183, 8.185, 17.821], [3.866, 4.171, 17.804], [2.13, 11.082, 22.824], [3.88, 9.933, 23.251], [9.127, 1.834, 21.24], [5.721, 1.775, 19.194], [7.262, 2.93, 19.599], [7.959, 5.62, 14.888], [8.914, 3.19, 14.437], [7.195, 8.289, 19.509], [9.421, 1.217, 15.172], [3.879, 1.874, 23.194], [2.129, 9.615, 21.432], [5.4, 5.393, 17.476], [5.63, 7.091, 21.238], [2.113, 6.79, 19.178], [3.879, 3.25, 21.724], [9.129, 4.36, 21.435], [5.629, 5.834, 22.82], [7.376, 4.684, 23.25], [3.878, 8.501, 21.721], [2.578, 1.117, 15.785], [7.378, 9.932, 23.246], [1.123, 6.492, 15.981], [3.855, 2.999, 19.55], [0.38, 4.681, 23.25], [4.087, 4.064, 15.702], [5.63, 11.083, 22.823], [9.131, 9.612, 21.432], [0.376, 7.122, 23.2], [0.528, 4.06, 17.902], [3.691, 8.37, 19.35], [9.132, 7.084, 21.239], [2.186, 1.451, 19.185], [2.123, 7.089, 21.241], [3.88, 4.684, 23.249], [0.484, 5.546, 19.437], [0.297, 9.394, 17.532], [0.379, 8.495, 21.725], [2.206, 2.593, 17.479], [5.88, 6.628, 19.091], [4.052, 10.916, 19.47], [0.38, 9.931, 23.251], [7.378, 7.125, 23.191], [5.092, 2.355, 17.348], [2.129, 5.833, 22.823], [7.378, 3.247, 21.725], [0.545, 2.893, 19.53], [2.122, 5.292, 17.481], [0.38, 3.246, 21.724], [5.629, 4.367, 21.429], [8.981, 10.473, 16.977], [5.567, 9.85, 13.08], [3.885, 5.73, 19.319], [5.632, 1.841, 21.242], [9.129, 5.832, 22.823], [0.377, 1.872, 23.195], [9.508, 5.452, 17.48], [9.945, 10.315, 11.468], [5.293, 9.449, 17.508], [7.283, 8.005, 11.778], [9.66, 2.782, 16.964], [7.328, 1.341, 15.501], [6.795, 7.316, 17.041], [7.493, 5.7, 19.436], [2.984, 10.223, 11.947], [2.759, 10.356, 17.501], [7.628, 4.059, 13.309], [6.377, 5.934, 15.946], [4.276, 0.708, 12.914], [2.927, 10.104, 14.408], [6.084, 2.556, 15.708], [5.969, 3.601, 13.956], [1.635, 7.802, 17.453], [9.248, 10.015, 14.005], [2.905, 2.392, 12.623], [1.972, 2.82, 14.745], [7.08, 10.883, 18.841], [9.032, 1.578, 18.884], [3.912, 3.55, 14.0], [8.968, 4.425, 15.877]]}, "notes_on_the_results": {"known_limit": "Where our DFT code holds a lanthanide's 4f shell in the core, it uses pslibrary's PAW files with an added f projector. That projector was set by agreement with VASP, so a repeat in VASP isn't wholly independent. "}, "run_times": ["melt and quench of 2 cells with the learned potential PET-MAD, 64 runs (167 atoms): 2,032 to 8,424 s each on 4 vCPUs (AMD EPYC, Intel Xeon).", "r²SCAN relaxation in our DFT code, 128 runs (167 atoms): 123 to 1,285 s each on 16 vCPUs (AMD EPYC, Intel Xeon).", "HSE06 single point in our DFT code, 4 runs (167 atoms): 502 to 1,219 s each on 16 vCPUs (AMD EPYC, Intel Xeon)."]}